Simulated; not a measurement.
{"formula": "Pb3VCl8", "space_group": "C222", "property": "magnetocrystalline anisotropy and orbital moments", "method": {"name": "r²SCAN with spin–orbit coupling, in the projected form, by second variation", "program": "dft", "known_error": "On insulators with first-row d³ or high-spin d⁵ ions in our tests, it missed the measured anisotropy by up to 0.35 meV per magnetic atom. On eight of those in the DFT code, second variation missed by up to 0.13 meV, which was half of that crystal's measured value, and gave the wrong sign for one with a tiny anisotropy. r²SCAN has no unique form for spins that can tilt. On 60 random magnets with small cells, in the DFT code but with older PAW data and coarser k-meshes, the spin–orbit part in its multicollinear form, which we trust less, differed from the projected form's by a median of 21%, and had the other sign for 6. In the projected form, second variation came within 10% of self-consistent runs for 56 of the 58 of those that had both."}, "notes": ["These values belong to the calculated collinear order, which may well not be the real one, and another order would have others.", "With so heavy an element, second variation can be a third off a self-consistent result.", "The anisotropy is for 0 K, and includes the dipolar energy. We haven't tested the orbital moments against measurements.", "The remaining notes are on the crystal's structure and ground state.", "In our tests on five chlorides and bromides, the gap in r²SCAN with a U was up to 1.5 eV too narrow.", "With spin–orbit coupling a gap in r²SCAN+U+rVV10 is usually too narrow, so it needn't be nearer the real one than the gap without.", "r²SCAN+U+rVV10 can choose the wrong magnetic order, or give one to a crystal that really has none."], "caution": "The crystal's structure or ground state is in some doubt; see the notes after the results.", "values": {"anisotropy_constant_MJ_per_m3": 0.022, "anisotropy_energy_meV_per_magnetic_atom": 0.051, "easy_axis": "b", "hard_axis": "a", "direction_is_clear_of_the_known_error": false, "spin_magnetisation_T": 0.09, "orbital_moments_μB": {"spins along b": {"V": -0.034}, "spins along c": {"V": -0.035}}}, "structure": {"cell": {"a": 7.975, "b": 11.629, "c": 8.115}, "sites": [["Pb", "2a", 0, 0, 0], ["Pb", "4k", 0.25, 0.25, 0.7426], ["V", "2d", 0, 0, 0.5], ["Cl", "4g", 0, 0.2488, 0], ["Cl", "4h", 0, 0.2155, 0.5], ["Cl", "8l", 0.2261, 0.0017, 0.719]], "relaxed_in": "r²SCAN+U+rVV10 (U = 1 eV on V)", "starting_structure": "a calculated one from the Alexandria database"}, "ground_state": {"method": "r²SCAN+U+rVV10", "program": "dft", "energy_above_hull_meV_per_atom": 102, "magnetic_order": "ferromagnetic", "kind_of_order_is_decided_in_this_method": false}, "notes_on_the_results": {"notes": ["Spin–orbit coupling is added to the collinear state by second variation. In r²SCAN the spin moments within atomic spheres are V 2.49 μB. This calculation leaves out the U, so its moments and gap differ from the ground state's. Without spin–orbit coupling, and on a rough k-mesh, the gap is about 1.5 eV.", "The easiest direction comes out as b. Spins along c cost 0.051 meV per magnetic atom more, and along a, the hardest, 0.055. The barrier between the first two is K = 0.0216 MJ/m³, to within about 0.0006 from the k-points and their smearing. In our tests on insulators semilocal functionals have missed by as much as this K, so which direction is easiest is in some doubt.", "In meV per magnetic atom, the energy along c less that along b is made of +0.048 from spin–orbit coupling in second variation and +0.002 from the dipolar fields between the atoms (without a sample's shape). Half the change in each element's spin–orbit energy is Pb +0.053, V +0.016, Cl +0.005. That splits what two elements cause together equally between them, and would add up to the first part if second order were exact. Here the shares add up to +0.073, which is far from it, so they are at best a rough guide to which element causes the anisotropy.", "Orbital moments are means over a site's atoms, projected on orthogonalised (Löwdin) atomic orbitals, in second variation, and positive where parallel to the atom's spin.", "The anisotropy field 2|K|/M would be 0.59 T and the hardness 1.77, but no field, magnetic hardness or energy product is given as a value where μ₀M is under 0.2 T.", "The dipolar part is summed over the spin density of the run without spin–orbit coupling. It leaves out each atom's field on itself, taking an atom to be all the points that lie nearest to it.", "In its projected form, r²SCAN sees the spin density only along the direction that is being tested, so a tilt of the spins away from that direction has no exchange field.", "By the DFT code's own check, second variation's spin–orbit part may be off even in sign, through terms of higher order in the coupling or too coarse a k-mesh.", "The finest k-mesh has 288 points, with a smearing of 0.05 eV. The directions are compared by their free energies at that smearing. The PAW data and the cutoff, of 429 eV, are the defaults of the DFT code.", "The remaining notes are on the crystal's structure and ground state.", "The magnetic order is undecided, since the lowest states are too close to rank with confidence. The spins lie 7.1 Å or more apart and hardly couple, so they would be paramagnetic at all but the lowest temperatures.", "The gap depends on the order: in r²SCAN+U+rVV10 and on the same k-points, another state, with opposed spins and no net moment, has a gap that is 0.09 eV wider."]}, "run_times": {"this_property": ["r²SCAN single point (12 atoms, 36 k-points, spin-polarised): 20 s on 4 vCPUs (Intel Xeon).", "NumPy and SciPy, dipolar sum over the spin density: 10 s on 4 vCPUs (Intel Xeon).", "r²SCAN single point with force-theorem magnetic anisotropy, continued from the converged state, 2 runs (12 atoms, 36 k-points, spin-polarised): 39 s and 2.0 min (288-point k-mesh for the non-self-consistent bands) on 4 vCPUs (Intel Xeon).", "Together these used 13 vCPU-minutes."]}}